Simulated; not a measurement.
{"formula": "Sc4PdAg", "space_group": "F-43m", "property": "relaxed structure and formation energy", "method": {"name": "r²SCAN", "program": "dft", "known_error": "On alloys and other crystals with few anions or none in our tests, it missed measured formation enthalpies by 0.05 eV per atom and volumes by 1.5% on average. Its competing phases and elements may have used any of our builds. Put on one zero, their energies agreed within 0.13 meV per atom in nine of ten, but about one magnetic run in fifty ended in another state."}, "notes": ["A learned potential took the relaxation's first steps, and DFT finished it. No distortion of lower symmetry was looked for, except any that an order of spins or orbitals brings, so the crystal may be unstable against one.", "The hull is built from a list of measured and predicted phases of these elements, in the same method. Most of those were relaxed by a learned potential and then loosely by DFT, which in a few left the potential's cell as it was.", "In our tests the cohesive energies of 22 transition metals missed by 0.4 eV per atom on average, and a compound carries its elements' errors in proportion.", "The states at the Fermi level are averaged over about 0.1 eV.", "A label such as Sc1 counts that element's sites, in the structure's order.", "The formation energy is relative to hcp Sc (ferromagnetic in r²SCAN, unlike the real metal; the moments lower that metal by about 40 meV per Sc atom), fcc Pd (ferromagnetic in r²SCAN, unlike the real metal; the moments lower that metal by about 10 meV per Pd atom) and fcc Ag.", "Our list of phases has no other structure of this formula, so none was compared."], "structure": {"cell": {"a": 12.62}, "sites": [["Sc", "16e", 0.1148, 0.1148, 0.1148], ["Sc", "24f", 0.3154, 0, 0], ["Sc", "24g", 0.5655, 0.25, 0.25], ["Pd", "16e", 0.9018, 0.9018, 0.9018], ["Ag", "16e", 0.3342, 0.3342, 0.3342]], "relaxed_in": "r²SCAN", "before_relaxation": {"source": "a calculated one from the Alexandria database", "space_group": "F-43m", "cell": {"a": 12.652}, "sites": [["Sc", "16e", 0.1147, 0.1147, 0.1147], ["Sc", "24f", 0.3158, 0, 0], ["Sc", "24g", 0.5655, 0.25, 0.25], ["Pd", "16e", 0.9017, 0.9017, 0.9017], ["Ag", "16e", 0.3351, 0.3351, 0.3351]]}}, "values": {"formation_energy_eV_per_atom": -0.437, "energy_above_hull_meV_per_atom": 0, "cohesive_energy_eV_per_atom": 4.28, "band_gap_eV": 0.0, "states_at_fermi_level_per_eV_per_atom": 1.02, "unenhanced_sommerfeld_coefficient_mJ_per_K2_per_mol_of_atoms": 2.4, "density_g_per_cm3": 5.21, "volume_Å3_per_atom": 20.94, "magnetic_order": "none", "dimensions_of_bonding": 3, "is_polar": false, "nearest_neighbours_Å": {"Sc–Pd": 2.7, "Sc–Ag": 2.91}, "neighbours": {"Sc1": "3 Pd at 2.70 Å, 3 Ag at 2.91 Å and 6 Sc (3 at 3.26 and 3 at 3.32 Å) [icosahedron]", "Sc2": "2 Ag at 2.97 Å, 2 Pd at 3.25 Å and 10 Sc (2 at 3.26, 4 at 3.29 and 4 at 3.36 Å)", "Sc3": "2 Pd at 2.74 Å (163° apart), 2 Ag at 3.28 Å and 10 Sc (4 at 3.29, 2 at 3.32 and 4 at 3.36 Å)", "Pd": "9 Sc (3 at 2.70, 3 at 2.74 and 3 at 3.25 Å)", "Ag": "9 Sc (3 at 2.91, 3 at 2.97 and 3 at 3.28 Å) and 3 Ag at 3.01 Å [icosahedron]"}, "shortest_distances_of_other_pairs_Å": {"Pd–Pd": 3.51}, "lowest_mixture_of_other_formulas": [{"formula": "Sc10PdAg3", "space_group": "P6_3/mmc", "share_of_atoms": 0.467, "formation_energy_eV_per_atom": -0.292, "structure_is_by_analogy": true}, {"formula": "Sc2Pd", "space_group": "Fd-3m", "share_of_atoms": 0.4, "formation_energy_eV_per_atom": -0.662, "structure_is_from": "the Materials Project"}, {"formula": "ScAg", "space_group": "Pm-3m", "share_of_atoms": 0.133, "formation_energy_eV_per_atom": -0.266, "structure_is_from": "the Materials Project"}], "energy_above_that_mixture_meV_per_atom": 0}, "notes_on_the_results": {"notes": ["The relaxed crystal is itself among the listed phases, one from Alexandria.", "No lower state came from starting with parallel or opposed spins. The first, coarse run had moments, which died in the relaxation."]}, "run_times": {"relaxation_and_ground_state": ["The learned potential PET-MAD, first guess at the structure, which DFT may not use (24 atoms): 11 s on 4 vCPUs (Intel Xeon).", "r²SCAN single point, 14 runs (24 atoms): from 24 s (4×4×4 k-mesh, light settings) to 2.0 min (4×4×4 k-mesh, spin-polarised, light settings) on 4 vCPUs (Intel Xeon), summing to 21 min.", "r²SCAN single point, 8 runs: from 27 s (24 atoms, 6×6×6 k-mesh) to 2.2 min (48 atoms, 32 k-points, spin-polarised, light settings) on 16 vCPUs (Intel Xeon), summing to 10 min.", "r²SCAN relaxation, 2 runs (24 atoms, 5×5×5 k-mesh, spin-polarised, 5 steps): 63 to 81 s each on 16 vCPUs (Intel Xeon).", "r²SCAN single point with band energies (24 atoms, 5×5×5 k-mesh, bands at 32 k-points): 52 s on 16 vCPUs (Intel Xeon).", "Together these used 5.0 vCPU-hours."]}}